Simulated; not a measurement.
{"formula": "Mg8NiPt2", "space_group": "Immm", "property": "plasma frequency and Fermi velocity", "method": {"name": "r²SCAN", "program": "The DFT code and BoltzTraP2 26.3.1", "known_error": "In our tests on 28 metals, its plasma frequencies missed the measured ones by 13% in the median and were mostly too high, most of all in the magnets Fe and FeSn, at 1.7 and 2.6 times the measured."}, "notes": ["BoltzTraP2 interpolated the bands from 3449 irreducible k-points. The sums over the Fermi surface are at 300 K, without spin–orbit coupling. The plasma frequency is Drude's, unscreened. All electrons are taken to have one mean free path λ, which isn't calculated. Correlations that make electrons heavier are left out."], "values": {"plasma_frequency_eV": 5.04, "rms_fermi_velocity_1e5_m_per_s": 7.33, "resistivity_times_mean_free_path_1e-16_ohm_m2": 14.9, "lowest_plasma_frequency_eV": 3.64, "highest_plasma_frequency_eV": 5.91, "resistivity_times_mean_free_path_along_best_axis_1e-16_ohm_m2": 11.6, "resistivity_times_mean_free_path_along_worst_axis_1e-16_ohm_m2": 25.1}, "structure": {"cell": {"a": 4.381, "b": 7.406, "c": 12.117}, "sites": [["Mg", "4g", 0, 0.3138, 0], ["Mg", "4i", 0, 0, 0.1391], ["Mg", "8l", 0, 0.2187, 0.343], ["Ni", "2b", 0, 0.5, 0.5], ["Pt", "4j", 0.5, 0, 0.3037]], "relaxed_in": "r²SCAN", "starting_structure": "a calculated one from the Alexandria database"}, "ground_state": {"method": "r²SCAN", "program": "dft", "energy_above_hull_meV_per_atom": 64, "magnetic_order": "none"}, "notes_on_the_results": {"notes": ["The plasma frequency is 5.91 eV along a, 5.28 along b and 3.64 along c, with a root mean square of 5.04. On their own k-mesh, these sums have 0.32 states per eV and atom at the Fermi level.", "The resistivity times λ is 11.6 × 10⁻¹⁶ Ω m² along a, 13.3 along b and 25.1 along c, with a harmonic mean of 14.9."]}, "run_times": {"this_property": ["r²SCAN single point with band energies, 11 runs (11 atoms, 240 k-points): from 7 s (bands at 188 k-points) to 29 s (bands at 320 k-points) on 16 vCPUs, summing to 3.0 min.", "BoltzTraP2, band interpolation and Boltzmann transport, 4 runs (11 atoms, 6 bands): from 6 s (77 irreducible k-points) to 13 s (1,272 irreducible k-points) on 4 vCPUs (AMD EPYC), summing to 34 s.", "BoltzTraP2, band interpolation and Boltzmann transport (11 atoms, 6 bands, 3,449 irreducible k-points): 43 s on 32 vCPUs (AMD EPYC).", "Together these used 72 vCPU-minutes."]}}